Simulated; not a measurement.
{"step": "MoO(NH)(OH)* → MoO2(NH)* + H*", "face": "β-Mo₂N(001)", "about": "Part of a network of reactions for the thermal atomic layer deposition of Mo2N on itself. The slab was cut from the crystal at rev-vdW-DF2's lattice (a = 4.244, c = 7.987 Å), and is 10.3 Å thick, with its lowest 67% of atoms held and Mo and N outermost. In rev-vdW-DF2 it had the lowest surface energy of 12 endings with the film's own formula, of 8 low-index faces that aren't polar, each in its smallest cell. In rev-vdW-DF2's tests of this slab with Cl, CO and an adatom, a finer k-mesh than the energies' moved an energy of adsorption by up to 0.03 eV (1.3%), a wider cell (where the site was the same) by 0.01 eV (0.4%), and more held layers by 0.01 eV (0.6%), where the percentages are of those energies' mean size. In rev-vdW-DF2 3.5% of the bulk crystal's phonon modes are imaginary, down to 125i cm⁻¹, so it may distort, though this slab didn't. By that functional's static energies this ending would take up more N wherever the film is stable, so a lone fragment here binds to a face that would probably be partly covered. Vibrations are taken on a rigid slab, so by the reduced mass the stretch of a bond to one of its N, other than H's, can be a quarter or more too low. The film is taken to be this form of the crystal, though it may grow in another, or be amorphous.", "method": "Plane-wave PAW DFT in our DFT code. rev-vdW-DF2 made the structures and vibrations, from starts that learned potentials proposed, and r²SCAN+rVV10, optB88-vdW and RPBE are single points on those structures. optB88-vdW is close kin to rev-vdW-DF2, so their agreement shows little, and RPBE has no dispersion, so it binds large fragments too weakly. A star marks what is adsorbed. Each fragment is alone in its cell on a clean face, where a film that grows is crowded and rough. Energies are electronic, with no zero-point energy unless they say so. The slab is Mo72N36, with its lowest 72 atoms held, in a cell of 1.08 nm² by 25 Å, with a dipole correction. Its k-mesh is 2×2 shifted for structures and 3×3 shifted for energies, which are extrapolated from a Gaussian smearing of 0.2 eV. Each energy had a search for lower electronic states. rev-vdW-DF2's also tested for a magnet, and the other methods have spin only where it found one. Wavenumbers are with the slab held still, so by the reduced mass the stretch of a bond to one of its atoms is too low, by up to about half where that atom is much the lighter. Reactants and products are each at their lowest found, and apart, from runs that aren't among those timed here. Atoms count as bonded within 1.22 times the sum of their covalent radii plus 0.1 Å, and hollows of different stacking aren't told apart.", "search": "The learned potential PET-MAD began 18 scans and 40 guesses with the bonds half made, and refined the lowest, which it also tried at 24 other places. Another learned potential climbed from 32 copies of the lowest tops. DFT tried 3 of the lowest paths, and a lower one may exist. Moves between sites and conformers are taken to be faster than the step. One calculator jumped between all these structures, which is the likely cause of any warning on its trajectory's energy.", "known_errors": ["Against 15 barriers of small molecules on Ru, Rh, Ir and NiAl, derived from measurements (three are those of functionals that match molecular beams, one of them RPBE), the mean absolute error was 0.41 eV (46% of the mean size) in rev-vdW-DF2, 0.50 (55%) in r²SCAN+rVV10, 0.35 (39%) in optB88-vdW and 0.16 (18%) in RPBE. On average rev-vdW-DF2 put the 7 from the gas 0.56 eV (77%) too low, the 5 splittings on the surface 0.29 eV (31%) too low and the 3 recombinations 0.28 eV (22%) too high. In rev-vdW-DF2, 29 differences between them of over 0.2 eV (0.87 on average) were 58% off, and 86% had the right sign. So rev-vdW-DF2 missed our pass mark (0.2 eV and 25%, with differences under 50% off and 85% right in sign). RPBE met it. Trends between faces are barely tested. No measured case had a halogen, a precursor or a large ligand, or was on Mo or a silicide.", "In all 26 whole reactions that were checked against tabulated enthalpies (of metal halides, carbonyls and RuO₄), all four methods put the way from the gaseous precursor to the film too far uphill, by a mean 1.6 to 1.9 eV a molecule (47% to 57% of the mean size). Their spread doesn't show this error, and how it's shared among the steps is unknown.", "A random 162 steps were searched again on PET-MAD alone, about three times as hard and from another seed. In rev-vdW-DF2 its top was over 0.1 eV lower (about 14% of a typical barrier) in 24, and that much higher in 11. Only 10 of the lower ones were converged saddles that lead to the products, and those were at most 0.5 eV lower.", "As a test of the program alone, VASP made r²SCAN+rVV10 single points on the same structures for 1099 steps of smaller fragments without spin. Its barriers differed from our DFT code's by a mean 0.004 eV (0.6% of their mean size), and by at most 0.03."], "outcome": "The top is a saddle that was converged on DFT's forces, with a negative curvature along its mode. DFT relaxations from its two sides gave the structures before and after it. Those could stop at 0.05 eV/Å, so either may be a shelf and no true minimum.", "top_above_the_reactants_eV": {"rev-vdW-DF2": 0.82, "r²SCAN+rVV10": 0.85, "optB88-vdW": 0.84, "RPBE": 0.83, "range": "0.03 eV, 4% of their mean size (0.03 eV without RPBE)"}, "reaction_energy_eV": {"rev-vdW-DF2": -0.57, "r²SCAN+rVV10": -0.58, "optB88-vdW": -0.54, "RPBE": -0.54, "range": "0.04 eV, 7% of their mean size (0.04 eV without RPBE)", "signs": "agree"}, "rates": {"about": "By transition-state theory, at kT/h over the highest in free energy of the top and the two sides, with no tunnelling, diffusion or count of equivalent paths. Where two fragments meet, a constant is per site, and is to be multiplied by both coverages. The adsorbate's atoms vibrate harmonically on a rigid slab, with imaginary modes and those under 50 cm⁻¹ raised to that, which understates the entropy of what is loosely bound.", "°C": [200, 300, 400], "forward": {"rev-vdW-DF2_zero_point_change_to_the_top_eV": -0.19, "rev-vdW-DF2_prefactor_over_the_top_at_300_°C_per_s": "8.6e+12", "log10_rate_constant_per_s": {"rev-vdW-DF2": [6.2, 7.4, 8.3], "r²SCAN+rVV10": [5.9, 7.1, 8.1], "optB88-vdW": [5.9, 7.2, 8.1], "RPBE": [6.1, 7.3, 8.2], "range": [0.3, 0.3, 0.2], "range_without_RPBE": [0.3, 0.3, 0.2]}}, "backward": {"rev-vdW-DF2_zero_point_change_to_the_top_eV": -0.03, "rev-vdW-DF2_prefactor_over_the_top_at_300_°C_per_s": "1.3e+13", "log10_rate_constant_per_s": {"rev-vdW-DF2": [-1.4, 1.2, 3.0], "r²SCAN+rVV10": [-1.8, 0.8, 2.7], "optB88-vdW": [-1.3, 1.2, 3.0], "RPBE": [-1.1, 1.4, 3.2], "range": [0.7, 0.6, 0.5], "range_without_RPBE": [0.5, 0.4, 0.3]}}}, "in_rev-vdW-DF2": {"apart": {"MoO(NH)(OH)*": "Mo to 4 Mo; N to 1 Mo; O to 1 Mo (×2)", "MoO2(NH)*": "Mo to 4 Mo; N to 1 Mo; O to 1 Mo (×2)", "H*": "H to 4 Mo"}, "along_the_path": {"before": {"eV_against_the_top_on_the_structures_mesh": -0.61, "parting_O4–H5_Å": 0.98, "bonded": "Mo to 4 Mo; N to 1 Mo; O to 1 Mo (×2)"}, "top": {"eV_against_the_top_on_the_structures_mesh": 0.0, "parting_O4–H5_Å": 1.28, "bonded": "Mo to 4 Mo; N to 1 Mo; O to 1 Mo (×2); H to 1 Mo"}, "after": {"eV_against_the_top_on_the_structures_mesh": -1.32, "parting_O4–H5_Å": 2.73, "bonded": "Mo to 4 Mo; N to 1 Mo; O to 1 Mo (×2); H to 5 Mo"}}, "at_the_top": {"bonds_to_the_slab_Å": {"Mo1–Mo(s)": [2.61, 2.74, 2.83, 3.31], "N2–Mo(s)": [2.07], "O4–Mo(s)": [2.13], "H5–Mo(s)": [1.98], "O6–Mo(s)": [2.07]}, "own_bonds_Å": {"Mo1–N2": 1.91, "N2–H3": 1.02, "Mo1–O4": 1.91, "Mo1–O6": 1.83}, "bader_charge_e": -1.19, "bader_charges_e": {"Mo1": 1.52, "N2": -1.23, "H3": 0.37, "O4": -0.99, "H5": 0.13, "O6": -1.0}, "work_function_eV": {"clean": 4.15, "with_it": 4.33}, "d_band_centre_of_the_bonded_atoms_when_clean_eV": -0.3, "largest_move_of_a_slab_atom_Å": 0.2, "wavenumbers_cm-1": "1397i 101 106 184 208 220 265 324 381 408 446 558 634 699 720 768 1101 3400", "structure_Å": "Mo1 0.00 0.00 1.70; N2 -1.76 0.71 1.91; H3 -2.54 0.57 2.55; O4 1.31 1.39 1.80; H5 2.36 1.71 1.14; O6 0.77 -1.65 1.90; Mo(s) 1.11 1.23 -0.31; Mo(s) -1.93 -1.77 -0.33; Mo(s) -1.85 1.12 -0.12; Mo(s) 0.94 -1.79 -0.16"}}, "doubts": ["Some of these results are doubtful; see the notes after them."], "notes_on_the_results": {"doubts": ["The top had the program's warning on its electronic state: density in vacuum."]}, "run_times": ["a search for a fragment's poses with the learned potential PET-MAD (114 atoms): 1,010 s on 16 vCPUs (AMD EPYC).", "a search for a step's saddles with the learned potential PET-MAD (114 atoms): 861 s on 16 vCPUs (AMD EPYC).", "rev-vdW-DF2 search for a saddle and its ends in our DFT code, with the learned potential PET-MAD choosing the steps (114 atoms): 1,244 s on 16 vCPUs (AMD EPYC).", "rev-vdW-DF2 relaxation of a slab in our DFT code (108 atoms): 56 s on 16 vCPUs (AMD EPYC).", "rev-vdW-DF2 single point on a slab in our DFT code, with a search for lower electronic states, 3 runs (108 to 114 atoms): 35 to 592 s each on 16 vCPUs (AMD EPYC, Intel Xeon).", "r²SCAN+rVV10 single point on a slab in our DFT code, with a search for lower electronic states, 2 runs (108 to 114 atoms): 332 to 645 s each on 16 vCPUs (Intel Xeon).", "optB88-vdW single point on a slab in our DFT code, with a search for lower electronic states, 2 runs (108 to 114 atoms): 97 to 247 s each on 16 vCPUs (AMD EPYC, Intel Xeon).", "RPBE single point on a slab in our DFT code, with a search for lower electronic states, 2 runs (108 to 114 atoms): 71 to 180 s each on 16 vCPUs (AMD EPYC, Intel Xeon).", "searches for saddles and their ends with a learned potential, and not DFT (114 atoms): 17 s on one shared H100.", "rev-vdW-DF2 force constants of an adsorbate by finite differences in our DFT code (114 atoms): 868 s on 16 vCPUs (AMD EPYC)."]}